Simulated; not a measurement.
{"formula": "K3LuP2", "space_group": "Ibam", "property": "effective masses", "method": {"name": "r²SCAN+rVV10 without spin–orbit coupling or phonons, as the bare bands' conductivity masses, averaged over each edge's carriers at 300 K", "program": "The DFT code and BoltzTraP2 26.3.1", "known_error": "In our tests against HSE06 with spin–orbit coupling, r²SCAN's mean masses were 8% off for the electrons of 12 semiconductors and 13% off for the holes of nine, which were mostly too light."}, "notes": ["A carrier's mass is the harmonic mean over directions.", "The distance to the next band is the least at one k-point, among the states within 0.1 eV of the edge.", "The remaining notes are on the crystal's structure and ground state.", "The gap in r²SCAN+rVV10 is typically 20 to 30% too narrow, by our tests."], "structure": {"cell": {"a": 7.707, "b": 14.778, "c": 6.886}, "sites": [["K", "4a", 0, 0, 0.25], ["K", "8j", 0.2102, 0.3088, 0], ["Lu", "4b", 0.5, 0, 0.25], ["P", "8j", 0.1907, 0.5972, 0]], "relaxed_in": "r²SCAN+rVV10", "starting_structure": "a calculated one from the Open Quantum Materials Database"}, "values": {"electron_mass_mₑ": 0.42, "electron_masses_by_direction_mₑ": {"along c": 0.37, "along a": 0.43, "along b": 0.48}, "electron_density_of_states_mass_mₑ": 0.41, "effective_density_of_conduction_states_at_300_K_per_cm3": 6.7e+18, "conduction_bottom_at": "Γ", "distance_to_the_next_conduction_band_eV": 0.71, "hole_mass_mₑ": 1.2, "hole_masses_by_direction_mₑ": {"along c": 0.54, "along a": 2.0, "along b": 15}, "hole_density_of_states_mass_mₑ": 2.0, "effective_density_of_valence_states_at_300_K_per_cm3": 6.8e+19, "valence_top_at": "Γ", "distance_to_the_next_valence_band_eV": 0.32}, "ground_state": {"method": "r²SCAN+rVV10", "program": "dft", "energy_above_hull_meV_per_atom": 21, "magnetic_order": "none"}, "run_times": {"this_property": ["r²SCAN+rVV10 single point with band energies, 6 runs (12 atoms, 32 k-points): from 9 s (bands at 30 k-points) to 30 s (bands at 320 k-points) on 16 vCPUs, summing to 1.8 min.", "BoltzTraP2, band interpolation and Boltzmann transport (12 atoms, 3 bands, 395 irreducible k-points): 7 s on 4 vCPUs (Intel Xeon).", "Together these used 29 vCPU-minutes."]}}